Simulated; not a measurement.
{"formula": "RuPSe", "space_group": "P2_1/c", "property": "point defect", "of": {"defect": "Cl on Se's site"}, "method": {"name": "r²SCAN supercell at one k-point, searched from several starting structures in PBEsol, corrected for its size, and set against HSE06's band edges", "program": "VASP 6.6.1, with our DFT code for the band edges and the permittivity, and pydefect 0.10.1 for the correction"}, "notes": ["Charges from +1 to −1 were calculated, in a supercell of 72 atoms whose images lie 11.2 Å apart. There, at one mean-value k-point, away from Γ, VASP relaxed eleven defect structures with PBEsol, and then, with r²SCAN, the best at each charge that the defect held. A relaxation stops, often at its first step in the second functional, once it is predicted to gain under 4 meV more in the first or 8 meV in the second, and that gain is counted. One that runs out of steps may have up to 50 meV left. The size correction (after Kumagai and Oba) uses a static permittivity of 26 to 27 by axis."], "caution": "Some of these results are doubtful; see the notes after them.", "structure": {"cell": {"a": 5.937, "b": 5.948, "c": 6.016, "beta": 112.01}, "sites": [["Ru", "4e", 0.2355, 0.0098, 0.2102], ["P", "4e", 0.3553, 0.1282, 0.6203], ["Se", "4e", 0.1657, 0.6234, 0.308]], "relaxed_in": "r²SCAN", "starting_structure": "a calculated one from the Materials Project"}, "values": {"host_band_gap_eV": 0.82, "stable_charges": [1, 0, -1], "transition_levels": [{"charges": "+1/0", "above_valence_band_eV": 0.45, "below_conduction_band_eV": 0.36}, {"charges": "0/-1", "above_valence_band_eV": 0.71, "below_conduction_band_eV": 0.11}], "formation_energy_with_fermi_level_at_valence_band_top_eV": {"+1": 0.89, "0": 1.34, "-1": 2.05}, "formation_energy_with_fermi_level_in_mid_gap_eV": 1.29, "growth_for_these_energies": {"favours_the_defect": "most", "chemical_potentials_from_elements_at_0_K_eV": {"Cl": -1.2, "Se": -0.56}, "in_equilibrium_with": ["the phases into which the crystal would decompose, in its place", "Cl₂ gas at 1000 K and 1 bar", "solid RuP₂ from the Materials Project", "solid RuSe₂ from the Materials Project", "solid RuP from the Materials Project"]}, "unpaired_electrons": {"+1": 0, "0": 1, "-1": 0}, "capture_of_a_carrier": {"charge_before": 0, "captures": "hole", "zero_phonon_line_eV": 0.45, "relaxation_energy_eV": 0.17, "mean_phonon_energy_meV": 30, "huang_rhys_factor": 5.7, "classical_barrier_to_nonradiative_capture_eV": 0.12, "emission_peak_if_radiative_eV": 0.28, "emission_width_at_300_K_eV": 0.23}}, "ground_state": {"method": "r²SCAN", "program": "our DFT code", "energy_above_hull_meV_per_atom": 157, "magnetic_order": "none"}, "notes_on_the_results": {"notes": ["Aligned by the mean electrostatic potential, HSE06's valence-band top lies 0.39 eV below r²SCAN's, and its conduction-band bottom 0.09 eV above r²SCAN's, whose gap is 0.34 eV with the supercell's settings. Unless it is said below, a deep level stays put while those edges move, so its depth changes by that edge's shift.", "At a charge of +1, it has 3 Ru at 2.38 to 2.42 Å and 1 P at 2.64 Å, where Se had 1 P at 2.40 Å and 3 Ru at 2.44 Å. At a charge of 0, with one unpaired electron and 65% of the atoms' spin on two Ru, it has 3 Ru at 2.44 to 2.48 Å and 1 P at 2.60 Å, where Se had 1 P at 2.40 Å and 3 Ru at 2.44 Å. At a charge of −1, it has 3 Ru at 2.45 to 2.54 Å and 1 P at 2.58 Å, where Se had 1 P at 2.40 Å and 3 Ru at 2.44 Å.", "These energies put the crystal 69 meV per atom above its competing phases of other formulas, so it is taken as level with them, which narrows the chemical potentials' range or fixes them.", "At a charge of 0 the defect can capture a hole from the valence-band top, which frees 0.45 eV. The atoms then move, by 1.6 amu^½ Å in mass-weighted distance, and give 0.17 eV to phonons, so the emission peaks at 0.28 eV. By the forces that set off that motion, the phonons' mean energy is 30 meV, and so the Huang–Rhys factor is 5.7. That makes the band 0.17 eV wide at half its height in the cold, and 0.23 eV at 300 K. The two states' parabolas cross 0.12 eV up, which is the classical barrier to capture without light. Any error in HSE06's gap passes into these energies. Stiff modes rule the phonons' mean energy, so the Huang–Rhys factor is a lower bound. In our tests in GaN, this method's emission peaks were 0.15 to 0.9 eV too low.", "Cl₂ is taken as no richer than at 1000 K and 1 bar, and all else is at 0 K. No growth is in equilibrium with so unstable a crystal. Its own atoms' chemical potentials are on average 0.07 eV higher than those that are used, and one element's may be many times that, which would shift the formation energies, but not the levels.", "The level (0/−1) lies so near the conduction-band bottom that the charge −1 may not be stable. Only the nearest neighbours are listed, so longer bonds may be left out.", "The remaining notes are on the crystal's structure and ground state.", "The crystal lies 157 meV per atom above another structure of this formula, one from our own calculations in space group P2_1/c too but with its atoms arranged differently.", "In r²SCAN, a gap as narrow as this crystal's is often half the real one, or less."], "on_the_method": {"known_error": "Twenty donors' levels were 0.15 eV from measured ones on average, but the seven deeper than 0.1 eV were 0.4 off and the worst 1.4; formation energies were 0.5 eV off for Schottky and Frenkel pairs, nearly all in halides, and a like calculation of neutral oxygen vacancies was 0.8 eV off."}}, "run_times": {"this_property": ["Our DFT code, r²SCAN single point (12 atoms, 48 k-points): 6 s on 4 vCPUs (Intel Xeon 6975P-C).", "Our DFT code, HSE06 single point with band energies (12 atoms, 80 k-points, bands at 3 k-points): 2.1 min on 16 vCPUs (AMD EPYC).", "Our DFT code, HSE06 single point (12 atoms, 80 k-points): 64 s on 16 vCPUs (AMD EPYC).", "Our DFT code, r²SCAN single point with band energies (12 atoms, 96 k-points, bands at 4 k-points): 13 s on 4 vCPUs (AMD EPYC).", "Our DFT code, r²SCAN DFPT Γ-point phonons, permittivity and Born charges with their ground state (12 atoms, 120 k-points, further k-points of its own for the field's response): 1.9 min on 16 vCPUs (AMD EPYC).", "pydefect, finite-size charge corrections, 12 runs: 2 to 3 s each on 4 vCPUs (AMD EPYC), summing to 28 s.", "Its runs, timed or not, include those on the perfect crystal, and any on an element, but not those behind its hull of competing phases."]}}